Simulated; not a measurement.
{"formula": "YbB6", "space_group": "Pm-3m", "property": "relaxed structure and ground state", "method": {"name": "PBE", "program": "VASP 6.6.1", "in_general": "The crystal is relaxed with density functional theory in VASP, a plane-wave PAW code, using PBE, a GGA functional, with spin. DFT starts from a learned potential's guess (PET-MAD or PET-OMat) where that lies near the starting structure, and from the starting structure too where the guess goes far. A few collinear magnetic orders are tried wherever a moment survives, and the relaxation keeps the starting symmetry unless such an order lowers it. All this is at 0 K, for perfectly ordered crystals, without zero-point energy, spin–orbit coupling, a Hubbard U or long-range dispersion forces. VASP gives the energies, forces and stresses, and our own optimiser moves the atoms and the cell, with the stress corrected for the finite cutoff."}, "notes": ["Yb's 4f electrons are in the valence. Functionals often place such levels poorly, and we haven't tested PBE on them."], "structure": {"cell": {"a": 4.121}, "sites": [["Yb", "1a", 0, 0, 0], ["B", "6f", 0.2003, 0.5, 0.5]], "relaxed_in": "PBE", "starting_structure": "a calculated one from the Materials Project", "before_relaxation": {"space_group": "Pm-3m", "cell": {"a": 4.128}, "sites": [["Yb", "1a", 0, 0, 0], ["B", "6f", 0.2014, 0.5, 0.5]]}}, "values": {"volume_Å3_per_atom": 10.0, "density_g_per_cm3": 5.65, "formation_energy_eV_per_atom": -0.407, "band_gap_eV": 0.0, "magnetic_order": "none"}, "notes_on_the_results": {"notes": ["Relaxed YbB₆: space group Pm-3m, 7 atoms in the primitive cell, 10.00 Å³ per atom, 5.65 g/cm³", "Neighbours: Yb has 24 B at 3.03 Å. B has 5 B (1 at 1.65 and 4 at 1.75 Å) and 4 Yb at 3.03 Å.", "Formation energy: −0.407 eV per atom, from fcc Yb (space group Fm-3m) and α-rhombohedral B (space group R-3m).", "Magnetism: no moments survive from a start with parallel spins.", "Band gap (PBE): none, as the valence and conduction bands overlap, by at least 0.03 eV. The density of states at the Fermi level, averaged over about 0.1 eV, is 0.27 per eV per atom."]}, "run_times": {"this_calculation": ["VASP, PBE single point, 3 runs (7 atoms): from 12 s (432 k-points) to 23 s (686 k-points) on 16 vCPUs, summing to 51 s.", "The learned potential PET-OMat, finite-difference Hessian to precondition DFT's relaxation (7 atoms): 18 s on 4 vCPUs (Intel Xeon).", "VASP, PBE relaxation (7 atoms, 128 k-points, 2 steps): 16 s on 16 vCPUs (AMD EPYC).", "VASP, PBE single point with band energies (7 atoms, 686 k-points, bands at 319 k-points): 45 s on 16 vCPUs (Intel Xeon).", "Together these used 31 vCPU-minutes."]}}